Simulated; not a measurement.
{"formula": "La5Nb2O12", "space_group": "C2/m", "property": "barrier to an ion's migration", "of": {"ion": "La", "charge": 3, "mechanism": "vacancy", "path": "the easiest"}, "method": {"name": "HSE06 in a supercell, on paths from nudged elastic bands in the learned potential PET-OMat", "program": "The DFT code, with UPET 0.3.1 and ASE 3.30 for the paths", "known_error": "In our tests on 21 barriers of charged defects in insulators, nearly all of them vacancies, HSE06 missed the measured one by 0.16 eV on average and was too low in 17, where r²SCAN missed by 0.13 eV; none of those had a charge of over 2, for which supercells err more; none of those tests was on a magnet."}, "notes": ["The barrier is the least energy, above the lowest form of one isolated vacancy, at which the hops that were found join into an endless path. The energy to make the vacancy, its binding to other defects, and zero-point motion are left out.", "The supercell has 76 atoms and repeats every 10.0 Å, with the crystal's lattice held. The vacancy is made by removing La³⁺, against a uniform background charge, so no polaron goes with it. A real vacancy may take a lower charge than that. The lattice is r²SCAN's, and HSE06's own could give another barrier. The potential has no notion of charge, so its own energies may be those of another charge.", "The potential's own figures and the size corrections come from structures that the learned potential PET-OMat relaxed and DFT didn't. The potential was trained on PBE, and has no notion of charge.", "Each energy has its own size correction, for the strain between the defect and its periodic copies, which the potential finds in a cell of 304 atoms. By a sum over point charges, the charge's interaction with its copies makes the barrier too high by about 2.2 eV divided by the static permittivity, which wasn't calculated.", "HSE06 samples the supercell's whole zone with one special k-point.", "PET-OMat takes no spins as input, and learned mostly from parallel ones.", "An element's sites are numbered in the order in which the structure lists them.", "The search follows a limited number of forms and hops, and can miss a lower path.", "Fixed settings of the search for hops, unless a run says otherwise: BFGS relaxes the defect's forms to 0.015 eV/Å or for 150 steps, whichever comes first. Each hop is first relaxed halfway along, in up to 5 of the roomiest ways past the atoms in between. Only hops that may bear on a barrier, and a few more, get a band, by one of those ways. Another way gets one only if its middle lies below that band's top, so a lower way can be missed. A band starts with 5 to 9 images between its ends, and has springs of 1 eV/Å² and the improved tangent. FIRE moves it to 0.3 eV/Å or for 25 steps, and then, with its top image climbing and looser limits for the others, to 0.04 eV/Å or for 80 steps. A band that passes a resting place is split there. A top image that hasn't settled is then moved on its own, by BFGS. A hop is given up if its ends relax to other places, if over 0.12 eV/Å is left on its top image, or if an atom jumps over 2.2 Å between images. In a larger cell BFGS relaxes each form and saddle to 0.01 eV/Å or for 110 steps, with a saddle kept from moving along its unstable mode, or along its band if none is found. It counts as lost there if its fastest atom's distance to one of its 4 nearest neighbours changes by over 0.3 Å. Any band still running 120 minutes into the search is stopped, and so is any relaxation at 180 minutes.", "Fixed settings of the denser bands in PET-OMat: up to 12 hops that still have no saddle, and may decide the easiest path or the barrier that was asked for, get such bands from two starts, and keep the lower. Those have 7 to 35 images between their ends, whatever number the run has set, and springs of 5 eV/Å². FIRE moves them whole for up to 250 steps, and only then do their top images climb, by BFGS. They are given up 220 minutes into the search, and in this potential the search's other two limits on time are 180 minutes longer than usual.", "Fixed settings of DFT's correction of a hop: it takes up to 10 quasi-Newton steps, which start from the potential's force constants and move no atom over 0.2 Å. They end once the next is predicted to change the energy by under 0.02 eV, or 0.06 after the last that is allowed, and that change is added. A saddle whose first forces reach 0.15 eV/Å (rms) is also tested by a step off it, if any step is left. HSE06 takes its own such steps after the semilocal functional's, from that one's geometry and force constants wherever it has settled the cell.", "The remaining notes are on the crystal's structure and ground state.", "r²SCAN can choose the wrong magnetic order, or give one to a crystal that really has none."], "caution": "Some of these results are doubtful; see the notes after them.", "structure": {"cell": {"a": 12.962, "b": 6.118, "c": 7.857, "beta": 107.49}, "sites": [["La", "2a", 0, 0, 0], ["La", "4i", 0.3078, 0, 0.1408], ["La", "4i", 0.3085, 0, 0.6691], ["Nb", "4h", 0, 0.2334, 0.5], ["O", "4i", 0.0016, 0, 0.6853], ["O", "4i", 0.4989, 0, 0.6723], ["O", "8j", 0.1561, 0.2496, 0.0789], ["O", "8j", 0.1577, 0.261, 0.5776]], "relaxed_in": "r²SCAN", "starting_structure": "a calculated one from the Alexandria database"}, "values": {"barrier_eV": 2.53, "path_crosses_the_crystal": "along c", "hops_calculated_in_DFT": [{"between": "La3 and La2", "length_Å": 4.15, "direction": "along c", "saddle_above_the_lowest_form_eV": 2.53}, {"between": "La3 and La1", "length_Å": 4.29, "saddle_above_the_lowest_form_eV": 2.94}, {"between": "La3 and La3", "length_Å": 4.04, "saddle_above_the_lowest_form_eV": 2.99}, {"between": "La3 and La2", "length_Å": 3.9, "saddle_above_the_lowest_form_eV": 3.15}], "neighbours_of_the_moving_ion": {"at_the_limiting_saddle": "4 O at 2.26 to 2.37 Å", "nearest_other_atom_there": "O at 2.82 Å", "nearest_O_there_had_they_not_moved": "2.00 to 2.29 Å", "nearest_O_when_it_is_on_its_lattice_site": "7 at 2.42 to 2.58 Å"}, "size_correction_in_the_barrier_eV": -0.11, "by_the_learned_potential_alone": {"barrier_eV": 2.56, "energies_along_the_limiting_hop_without_size_correction_eV": [0.01, 0.31, 1.67, 2.59, 2.23, 2.21, 2.36, 2.67, 2.05, 0.83, 0.3], "limiting_hop_bows_by_Å": 1.1}}, "ground_state": {"method": "r²SCAN", "program": "dft", "energy_above_hull_meV_per_atom": 13, "magnetic_order": "antiferromagnetic"}, "notes_on_the_results": {"notes": ["In PET-OMat the perfect supercell is slightly unstable: relaxed from small random shifts, its atoms end up to 0.11 Å from their sites, and its energy falls by 4.9 meV per atom, or 0.37 eV in all. The hops are those of the distorted supercell, with one of each kind standing for the rest.", "As the potential relaxes it, without DFT, the vacancy is lowest at La3. It is 0.31 eV higher at La2 and 0.52 eV higher at La1.", "The path also needs 1 other kind of hop, with a lower saddle, which this calculation left to the potential.", "In the potential, and before any correction for the cell's size, the limiting hop has a resting place on the way, 0.47 eV below the saddle.", "For comparison, r²SCAN by the DFT code puts the limiting saddle 2.54 eV above the same form of the vacancy, with the same correction for the cell's size, where HSE06 has 2.53.", "The supercell's net moment is 0.0 μB with the vacancy at rest, and 0.0 at the saddle. Each was started from one pattern of spins, and other states of the spins or orbitals, which weren't searched, could shift the barrier.", "On the vacancy as r²SCAN had relaxed it, HSE06 found forces of 0.21 eV/Å (rms), and took 1 step, which moved atoms by up to 0.03 Å. On the saddle as r²SCAN had relaxed it, HSE06 found forces of 0.20 eV/Å (rms), and took 1 step, which moved atoms by up to 0.05 Å.", "Of 11 candidate hops, the potential has a finished band for 9. With no correction for the cell's size, it has the limiting hop's top at 2.67 eV. The lowest hops that this calculation left to the potential are one from La3 to La2, of 3.71 Å along c, with its top at 1.68 eV; one from La2 to La1, of 3.81 Å along [201], at 2.55 eV; one from La2 to La1, of 4.29 Å, at 2.95 eV. Those with no finished band include one from La3 to La1, of 5.57 Å in the ac plane, whose roughly relaxed middle lies at 3.73 eV.", "The limiting hop has another hump, at 2.59 eV in the potential, which DFT didn't calculate, so the barrier may be higher.", "HSE06's barrier was sought only for the easiest path. In the semilocal functional, the easiest path takes 2.54 eV, and joining hops into one network in all three directions takes 3.00 eV, by a calculation that rests partly on structures which only the potential relaxed.", "In the supercell the potential has 2.67 eV for the saddle that limits its own easiest path, and on the same structures, with no atom moved, a second potential, MACE-MPA-0, has 2.72 eV.", "The remaining notes are on the crystal's structure and ground state.", "Where a spin is spread over several atoms, as here, the gap in r²SCAN was typically about half of HSE06's in our tests."]}, "run_times": {"this_property": ["HSE06 single point, 15 runs (spin-polarised): from 44 s (38 atoms, 4 k-points) to 2.6 min (75 atoms, 1 k-point, charged cell) on 16 vCPUs (AMD EPYC), summing to 31 min.", "r²SCAN single point (38 atoms, 4 k-points, spin-polarised): 17 s on 4 vCPUs (AMD EPYC).", "r²SCAN single point, 41 runs (75 atoms, 1 k-point, spin-polarised, charged cell): 14 to 24 s each on 16 vCPUs (AMD EPYC), summing to 12 min.", "The learned potential PET-OMat, relaxations and nudged elastic bands for a vacancy's hops, then single points of the smaller cell in MACE-MPA-0 (75 atoms, at least 9 paths, minima and saddles relaxed again with 303 atoms): 29 min on 16 vCPUs (AMD EPYC).", "The learned potential PET-OMat, finite-difference Hessian to precondition DFT's steps, 5 runs (75 atoms): 43 to 58 s each on 4 vCPUs (AMD EPYC), summing to 4.4 min.", "Together these used 20 vCPU-hours."]}}